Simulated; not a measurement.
{"formula": "TiV2Cu", "space_group": "P4mm", "property": "relaxed structure and formation energy", "method": {"name": "r²SCAN", "program": "dft", "known_error": "On magnetic metals in our tests, it missed measured formation enthalpies by 0.08 eV per atom and volumes by 2% on average. Its competing phases and elements may have used any of our builds. Put on one zero, their energies agreed within 0.13 meV per atom in nine of ten, but about one magnetic run in fifty ended in another state."}, "notes": ["A learned potential took the relaxation's first steps, and DFT finished it. No distortion of lower symmetry was looked for, except any that an order of spins or orbitals brings, so the crystal may be unstable against one.", "The hull is built from a list of measured and predicted phases of these elements, in the same method. Most of those were relaxed by a learned potential and then loosely by DFT, which in a few left the potential's cell as it was.", "In our tests the cohesive energies of 22 transition metals missed by 0.4 eV per atom on average, and a compound carries its elements' errors in proportion.", "The states at the Fermi level are averaged over about 0.1 eV.", "A label such as V1 counts that element's sites, in the structure's order.", "The formation energy is relative to ω-Ti (lower in r²SCAN than its usual form), bcc V and fcc Cu.", "Our list of phases has no other structure of this formula, so none was compared.", "r²SCAN can give a metal moments that are too large, or that the real one lacks, and can choose the wrong order.", "r²SCAN's large moments on V made several metals' volumes over 5% too large in our tests."], "structure": {"cell": {"a": 3.092, "c": 5.901}, "sites": [["Ti", "1a", 0, 0, 0], ["V", "1a", 0, 0, 0.4931], ["V", "1b", 0.5, 0.5, 0.2651], ["Cu", "1b", 0.5, 0.5, 0.7475]], "relaxed_in": "r²SCAN", "before_relaxation": {"source": "a calculated one from the Alexandria database", "space_group": "P4mm", "cell": {"a": 3.09, "c": 5.864}, "sites": [["Ti", "1a", 0, 0, 0], ["V", "1a", 0, 0, 0.4809], ["V", "1b", 0.5, 0.5, 0.263], ["Cu", "1b", 0.5, 0.5, 0.7387]]}}, "values": {"formation_energy_eV_per_atom": -0.006, "energy_above_hull_meV_per_atom": 66, "cohesive_energy_eV_per_atom": 4.49, "band_gap_eV": 0.0, "states_at_fermi_level_per_eV_per_atom": 0.96, "unenhanced_sommerfeld_coefficient_mJ_per_K2_per_mol_of_atoms": 2.27, "density_g_per_cm3": 6.28, "volume_Å3_per_atom": 14.1, "magnetic_order": "antiferromagnetic", "kind_of_order_is_decided_in_this_method": true, "net_moment_μB_per_formula_unit": 0.0, "dimensions_of_bonding": 3, "is_polar": true, "nearest_neighbours_Å": {"V–V": 2.57, "Ti–Cu": 2.65}, "neighbours": {"Ti": "4 Cu at 2.65 Å, 6 V (4 at 2.69, 1 at 2.91 and 1 at 2.99 Å) and 4 Ti at 3.09 Å", "V1": "8 V (4 at 2.57 and 4 at 3.09 Å), 4 Cu at 2.65 Å and 2 Ti at 2.91 and 2.99 Å", "V2": "8 V (4 at 2.57 and 4 at 3.09 Å), 4 Ti at 2.69 Å and 2 Cu at 2.85 and 3.05 Å", "Cu": "4 Ti at 2.65 Å, 6 V (4 at 2.65, 1 at 2.85 and 1 at 3.05 Å) and 4 Cu at 3.09 Å"}, "lowest_mixture_of_other_formulas": [{"formula": "TiVCu", "space_group": "P4/nmm", "share_of_atoms": 0.75, "formation_energy_eV_per_atom": -0.096, "structure_is_from": "Alexandria"}, {"formula": "V", "share_of_atoms": 0.25}], "energy_above_that_mixture_meV_per_atom": 66}, "run_times": {"relaxation_and_ground_state": ["The learned potential PET-OMat, first guess at the structure, which DFT may not use (4 atoms): 9 s on 4 vCPUs (AMD EPYC).", "r²SCAN single point, 13 runs: from 7 s (4 atoms, 810 k-points, light settings) to 37 s (8 atoms, 392 k-points, spin-polarised, light settings) on 4 vCPUs, summing to 4.2 min.", "r²SCAN single point, 2 runs (8 atoms, 400 k-points, spin-polarised, light settings): 22 to 23 s each on 16 vCPUs (AMD EPYC).", "r²SCAN relaxation, 4 runs (4 atoms, 648 k-points, spin-polarised): from 16 s (6 steps) to 22 s (7 steps) on 4 vCPUs (AMD EPYC), summing to 75 s.", "r²SCAN relaxation, 2 runs: 13 s (4 atoms, 3,600 k-points, 7 steps) and 20 s (8 atoms, 400 k-points, spin-polarised, 6 steps) on 16 vCPUs (AMD EPYC).", "r²SCAN single point with band energies (8 atoms, 864 k-points, bands at 184 k-points, spin-polarised): 15 s on 16 vCPUs (AMD EPYC).", "Together these used 47 vCPU-minutes."]}}